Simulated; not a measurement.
{"formula": "Cu8Zn", "space_group": "I4/mmm", "property": "electric field gradients and quadrupole couplings", "method": {"name": "r²SCAN", "program": "dft", "known_error": "In our tests on 74 crystals, 83 quadrupole couplings of various elements lay typically 10% from the measured ones, and within 25% four times in five, though small ones can be far off."}, "notes": ["The gradients are for atoms at rest. Vzz is the tensor's principal value of largest size. A coupling is the size of eQVzz/h, for the isotope's tabulated quadrupole moment Q (Stone, IAEA, INDC(NDS)-0833, 2021). A site's number counts its element's sites in the structure's order."], "caution": "Some of these results are doubtful; see the notes after them.", "structure": {"cell": {"a": 7.625, "c": 3.606}, "sites": [["Cu", "8h", 0.3322, 0.3322, 0], ["Cu", "8i", 0.3348, 0, 0], ["Zn", "2a", 0, 0, 0]], "relaxed_in": "r²SCAN", "starting_structure": "a calculated one from the Alexandria database"}, "values": {"sites": {"Cu1": {"Vzz_1e21_V_per_m2": -0.93, "asymmetry": 0.01, "Vzz_axis": "at right angles to c", "isotope": "63Cu", "quadrupole_coupling_size_MHz": 4.93, "highest_NQR_line_MHz": 2.46}, "Cu2": {"Vzz_1e21_V_per_m2": 0.85, "asymmetry": 0.18, "Vzz_axis": "at right angles to c (along its bonds to Cu and Zn)", "isotope": "63Cu", "quadrupole_coupling_size_MHz": 4.51, "highest_NQR_line_MHz": 2.27}, "Zn": {"Vzz_1e21_V_per_m2": -0.1, "asymmetry": 0.0, "isotope": "67Zn", "quadrupole_coupling_size_MHz": 0.296, "highest_NQR_line_MHz": 0.089}}}, "ground_state": {"method": "r²SCAN", "program": "dft", "energy_above_hull_meV_per_atom": 0, "magnetic_order": "none"}, "notes_on_the_results": {"notes": ["By Löwdin's projections, Cu1's d orbitals hold 9.81 electrons, and dxy + dx²−y² − (dxz + dyz)/2 − dz² is 0.00, with z along the axis of Vzz; Cu2's d orbitals hold 9.81 electrons, and dxy + dx²−y² − (dxz + dyz)/2 − dz² is 0.00, with z along the axis of Vzz. These counts move charge from anions to cations, so they compare only between sites with like neighbours, and to about 0.03 electron. A positive imbalance makes Vzz more positive, but uneven p orbitals, which aren't counted, often outweigh it.", "At Zn, a coarser mesh of k-points may change the gradient by up to a quarter, or by 0.04 × 10²¹ V/m² where it is small.", "The remaining notes are on the crystal's structure and ground state.", "The crystal's relaxation moved far from the starting structure."]}, "run_times": {"this_property": ["r²SCAN single point with electric field gradients, 2 runs (9 atoms): 12 s (3,993 k-points) and 17 s (2,187 k-points) on 16 vCPUs.", "r²SCAN single point (9 atoms, 1,029 k-points): 56 s on 4 vCPUs (Intel Xeon).", "Together these used 11 vCPU-minutes."]}}